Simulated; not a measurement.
{"formula": "Sr3Ag2Br8", "space_group": "C2/m", "property": "relaxed structure and formation energy", "method": {"name": "r²SCAN+rVV10", "program": "dft"}, "notes": ["The hull is built from a list of measured and predicted phases of these elements, in the same method. Most of those were relaxed by a learned potential and then loosely by DFT, which in a few left the potential's cell as it was.", "In our tests the cohesive energies of 22 transition metals missed by 0.4 eV per atom on average, and a compound carries its elements' errors in proportion.", "A label such as Sr1 counts that element's sites, in the structure's order.", "The formation energy is relative to fcc Ag, fcc Sr (ferromagnetic in r²SCAN+rVV10, unlike the real metal; the moments lower that metal by about 8 meV per Sr atom) and solid Br₂.", "Our list of phases has no other structure of this formula, so none was compared.", "r²SCAN+rVV10 puts Cu's and Ag's filled d levels too high, so such a compound's gap is typically 1 to 2 eV too narrow, and can close."], "structure": {"cell": {"a": 13.042, "b": 9.186, "c": 7.836, "beta": 112.85}, "sites": [["Ag", "4i", 0.3796, 0, 0.9031], ["Sr", "2a", 0, 0, 0], ["Sr", "4h", 0, 0.2563, 0.5], ["Br", "4i", 0.1275, 0, 0.7444], ["Br", "4i", 0.3752, 0, 0.2424], ["Br", "8j", 0.1325, 0.2414, 0.2554]], "relaxed_in": "r²SCAN+rVV10", "before_relaxation": {"source": "a calculated one from the Alexandria database", "space_group": "C2/m", "cell": {"a": 14.266, "b": 9.072, "c": 7.922, "beta": 111.96}, "sites": [["Ag", "4i", 0.3845, 0, 0.9308], ["Sr", "2a", 0, 0, 0], ["Sr", "4h", 0, 0.2557, 0.5], ["Br", "4i", 0.1195, 0, 0.7458], ["Br", "4i", 0.3701, 0, 0.2571], ["Br", "8j", 0.1224, 0.249, 0.2519]]}}, "values": {"formation_energy_eV_per_atom": -1.749, "energy_above_hull_meV_per_atom": 65, "cohesive_energy_eV_per_atom": 3.6, "band_gap_eV": 3.21, "gap_is_direct": true, "least_direct_gap_eV": 3.21, "density_g_per_cm3": 4.29, "volume_Å3_per_atom": 33.28, "magnetic_order": "none", "dimensions_of_bonding": 3, "is_polar": false, "nearest_neighbours_Å": {"Ag–Br": 2.66, "Sr–Br": 3.03}, "neighbours": {"Ag": "4 Br (2 at 2.66, 1 at 2.68 and 1 at 3.03 Å) and 1 Ag at 2.91 Å [AgBr₄, with angles of 87, 88, 116 and 127°]", "Sr1": "6 Br (4 at 3.04 and 2 at 3.06 Å) [SrBr₆ octahedron, angles 83 to 97°]", "Sr2": "6 Br (2 at 3.03, 2 at 3.04 and 2 at 3.08 Å) [SrBr₆ octahedron, angles 80 to 99°]", "Br1": "1 Ag at 3.03 Å and 3 Sr (1 at 3.06 and 2 at 3.08 Å)", "Br2": "1 Ag at 2.68 Å and 2 Sr at 3.03 Å", "Br3": "1 Ag at 2.66 Å and 2 Sr at 3.04 Å"}, "lowest_mixture_of_other_formulas": [{"formula": "Sr2AgBr5", "space_group": "C2/c", "share_of_atoms": 0.923, "formation_energy_eV_per_atom": -1.929, "structure_is_by_analogy": true}, {"formula": "AgBr", "space_group": "Fm-3m", "share_of_atoms": 0.077, "formation_energy_eV_per_atom": -0.436, "structure_is_from": "the Materials Project"}], "energy_above_that_mixture_meV_per_atom": 65}, "notes_on_the_results": {"notes": ["DFT reaches this structure both by itself and after a learned potential has taken the relaxation's first steps. No distortion of lower symmetry was looked for, except any that an order of spins or orbitals brings, so the crystal may be unstable against one.", "Through its 4 Br, Ag shares corners with 9 Sr. Through its 6 Br, each Sr shares edges with 4 Sr, and corners with 6 Ag.", "No moments survive from a start with parallel spins.", "The band gap is direct, at Γ."], "on_the_method": {"known_error": "On compounds with a large volume per atom in our tests, it missed measured formation enthalpies by 0.06 eV per atom and volumes by 1.7% on average. Its competing phases and elements may have used any of our builds. Put on one zero, their energies agreed within 0.13 meV per atom in nine of ten, but about one magnetic run in fifty ended in another state."}}, "run_times": {"relaxation_and_ground_state": ["The learned potential PET-MAD, first guess at the structure, which DFT may not use (13 atoms): 8 s on 4 vCPUs (AMD EPYC).", "r²SCAN+rVV10 single point, 2 runs (13 atoms, 24 k-points, spin-polarised): 18 to 21 s each on 4 vCPUs (Intel Xeon).", "r²SCAN+rVV10 single point (13 atoms, 105 k-points): 10 s on 16 vCPUs (Intel Xeon).", "r²SCAN+rVV10 relaxation, 3 runs (13 atoms): from 6 s (18 k-points, 2 steps) to 15 s (24 k-points, 9 steps) on 16 vCPUs (Intel Xeon), summing to 34 s.", "r²SCAN+rVV10 single point with band energies (13 atoms, 24 k-points, bands at 80 k-points): 11 s on 16 vCPUs (Intel Xeon).", "r²SCAN+rVV10 single point with band energies (13 atoms, 24 k-points, bands at 5 k-points): 14 s on 4 vCPUs (Intel Xeon).", "Together these used 19 vCPU-minutes."]}}